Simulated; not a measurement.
{"formula": "Na2Fe3F8", "space_group": "C2/m", "property": "magnetic ground state among collinear orders", "method": {"name": "r²SCAN+U (U = 2.5 eV on Fe)", "program": "dft", "known_error": "On oxides and halides with a U in our tests, it told rightly whether a magnet has a net moment or is an antiferromagnet in 158 of 184, missed measured ordered moments by 0.3 μB on average, and gave an order to 10 of 11 that really have none. Its competing phases and elements may have used any of our builds. Put on one zero, their energies agreed within 0.13 meV per atom in nine of ten, but about one magnetic run in fifty ended in another state."}, "notes": ["The moments are spins alone, and a site's is that within a sphere whose radius is about 0.4 of its atom's shortest bond.", "A label such as Fe1 counts that element's sites, in the structure's order.", "In our tests on five chlorides and bromides, the gap in r²SCAN with a U was up to 1.5 eV too narrow. We have tested no fluoride, whose gap may be several eV too narrow."], "caution": "Some of these results are doubtful; see the notes after them.", "values": {"magnetic_order": "ferromagnetic", "kind_of_order_is_decided_in_this_method": false, "net_moment_μB_per_formula_unit": 12.0, "magnetisation_T": 0.79, "site_moments_μB": {"Fe1": 3.5, "Fe2": 3.46, "F1": 0.07, "F2": 0.06, "F3": 0.07}, "list_of_orders": [{"order": "spins opposed in none of the Fe2–Fe2 pairs at 3.08 Å, none of the Fe1–Fe2 pairs at 3.13 Å and half at 5.43 Å", "energy_meV_per_magnetic_atom": -0.1}, {"order": "parallel spins", "energy_meV_per_magnetic_atom": 0}, {"order": "spins opposed in all of the Fe2–Fe2 pairs at 3.08 Å, none of the Fe1–Fe2 pairs at 3.13 Å and 3/4 at 5.43 Å", "energy_meV_per_magnetic_atom": 1.8}]}, "structure": {"cell": {"a": 11.169, "b": 6.408, "c": 5.314, "beta": 111.97}, "sites": [["Na", "4i", 0.2809, 0, 0.842], ["Fe", "2a", 0, 0, 0], ["Fe", "4h", 0, 0.2597, 0.5], ["F", "4i", 0.1049, 0, 0.4221], ["F", "4i", 0.3996, 0, 0.5845], ["F", "8j", 0.1114, 0.2168, 0.8975]], "relaxed_in": "r²SCAN+U (U = 2.5 eV on Fe)", "starting_structure": "a guess, made by putting other elements into a known structure and scaling its cell"}, "ground_state": {"method": "r²SCAN+U", "program": "dft", "energy_above_hull_meV_per_atom": 33}, "notes_on_the_results": {"notes": ["By their coarse meshes of k-points, the list's energies can be several meV off.", "The magnetic order is undecided, since the lowest states are too close to rank with confidence. One of them has opposed spins and no net moment, and the values are for another.", "No state is clearly lower than this one, of those found from 15 collinear starts. The list's distances and energies, per Fe, are from rougher runs with fewer k-points, on the structure relaxed from parallel spins. With the full k-points, and relaxed only where that promised a gain, the best other state lies 0.1 meV per Fe lower. That is so slight that parallel spins are shown by convention. The gap depends on the order: in r²SCAN+U and on the same k-points, another state, with opposed spins and no net moment, has a gap that is 0.18 eV wider. In the rougher runs, an opposed order at +1.8 meV per Fe has a gap in r²SCAN+U that is 0.26 eV wider than parallel spins'. The list leaves out further states, from +2.3 up.", "The electrons with a U may settle in several states, and this is the lowest that a search found in this cell."]}}